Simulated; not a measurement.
{"formula": "La4As2O4S5", "space_group": "P1", "property": "band gap under pressure", "method": {"name": "r²SCAN, from cells of slightly less and more volume with the shape and atoms relaxed, at 0 K", "program": "dft", "known_error": "In our tests of r²SCAN on nine mostly stiff crystals without moments, the gap's dE/d ln V was on average 1.0 eV from the measured one and its dE/dP 7 meV per GPa, though a soft crystal's error per GPa can be many times that."}, "notes": ["The remaining notes are on the crystal's structure and ground state.", "The gap in r²SCAN is typically 20 to 30% too narrow, by our tests."], "caution": "Some of these results are doubtful; see the notes after them.", "values": {"gap_slope_with_pressure_meV_per_GPa": null, "gap_slope_with_log_volume_eV": null, "least_direct_gap_slope_with_log_volume_eV": null, "hydrostatic_bulk_modulus_GPa": null}, "structure": {"cell": {"a": 4.19, "b": 8.306, "c": 9.572, "alpha": 100.17, "beta": 104.66, "gamma": 92.24}, "sites": [["La", "1a", 0, 0, 0], ["La", "1a", 0.0089, 0.4961, 0.9889], ["La", "1a", 0.3453, 0.1878, 0.7309], ["La", "1a", 0.3503, 0.6951, 0.7333], ["As", "1a", 0.6344, 0.9479, 0.3474], ["As", "1a", 0.9014, 0.3907, 0.369], ["O", "1a", 0.4285, 0.4695, 0.8575], ["O", "1a", 0.4327, 0.9724, 0.8719], ["O", "1a", 0.926, 0.2172, 0.8624], ["O", "1a", 0.9342, 0.7253, 0.8667], ["S", "1a", 0.086, 0.1383, 0.3808], ["S", "1a", 0.5248, 0.2996, 0.1539], ["S", "1a", 0.7236, 0.7532, 0.1745], ["S", "1a", 0.7192, 0.423, 0.5729], ["S", "1a", 0.781, 0.8895, 0.5735]], "relaxed_in": "r²SCAN", "starting_structure": "a calculated one from the Materials Project"}, "ground_state": {"method": "r²SCAN", "program": "dft", "energy_above_hull_meV_per_atom": 47, "band_gap_eV": 2.04, "magnetic_order": "none"}, "notes_on_the_results": {"notes": ["Under pressure the cell's shape doesn't follow smoothly, so the numbers that follow may be far off, and don't count as results. With 2% less and more volume (steps of 0.02 in ln V), and the shape and atoms relaxed, the pressure changes by −0.16 and −1.44 GPa, which is a bulk modulus of 32.0 GPa. Each 1% of volume changes a by 0.29%, b by 0.13% and c by 0.71%, and the angles too. The r²SCAN gap changes by +256 meV when squeezed and by −8 meV when stretched. Those make no single slope. The squeezed side alone gives a dE/d ln V of −12.82 eV and the stretched side −0.41, and neither counts as a result. The least direct gap changes by +319 meV when squeezed and by −30 meV when stretched. Those make no single slope. The squeezed side alone gives a dE/d ln V of −15.93 eV and the stretched side −1.52, and neither counts as a result.", "The remaining notes are on the crystal's structure and ground state.", "The crystal's relaxation moved far from the starting structure."]}, "run_times": {"this_property": ["r²SCAN relaxation in a fixed cell, 11 runs (15 atoms, 144 k-points): from 59 s (4 steps) to 2.8 min (13 steps) on 16 vCPUs (AMD EPYC), summing to 18 min.", "r²SCAN single point with band energies, 3 runs (15 atoms, bands at 91 k-points): from 18 s (30 k-points) to 21 s (36 k-points) on 16 vCPUs (AMD EPYC), summing to 58 s.", "Together these used 5.1 vCPU-hours."]}}